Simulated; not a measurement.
{"formula": "La4PtTe2S", "space_group": "P2/m", "property": "Bader charges", "method": {"name": "r²SCAN+rVV10, with Bader's analysis of the density", "program": "our DFT code", "known_error": "In our tests on over 100 crystals, our DFT code's and VASP's mean charges of an element differed by 0.01 e in the median, and by about 0.3 e at most, in perchlorates, where our DFT code's match a calculation with all the electrons."}, "notes": ["Sites are numbered by element in the order of the structure's list, and are given only where an element's atoms differ by 0.05 e or more.", "A Bader charge is not an oxidation state: in a salt it's usually smaller, and in an alloy it also counts how the atoms share the space.", "Our own script averages the atoms' charges, and gives any maximum of the density on a bond between two like atoms of a non-metal or metalloid to those atoms.", "Electrons between the atoms, as in an electride, count as an atom's unless the density has a maximum there.", "The values leave out spin–orbit coupling."], "values": {"mean_charges_e": {"La": 1.56, "Pt": -2.04, "Te": -1.34, "S": -1.53}, "charges_of_unlike_sites_e": {"La1": 1.6, "La2": 1.53}, "mean_basin_volumes_Å3": {"La": 23.4, "Pt": 36.1, "Te": 41.4, "S": 29.7}}, "structure": {"cell": {"a": 7.65, "b": 4.271, "c": 7.863, "beta": 109.51}, "sites": [["La", "2m", 0.266, 0, 0.775], ["La", "2n", 0.2277, 0.5, 0.213], ["Pt", "1a", 0, 0, 0], ["Te", "1f", 0, 0.5, 0.5], ["Te", "1g", 0.5, 0, 0.5], ["S", "1e", 0.5, 0.5, 0]], "relaxed_in": "r²SCAN+rVV10", "starting_structure": "a calculated one from the Alexandria database"}, "ground_state": {"method": "r²SCAN+rVV10", "program": "our DFT code", "energy_above_hull_meV_per_atom": 29, "magnetic_order": "none"}, "run_times": {"this_property": ["Our DFT code, r²SCAN+rVV10 single point with Bader charges (8 atoms, 384 k-points): 21 s on 16 vCPUs (AMD EPYC)."]}}